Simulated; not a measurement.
{"property": "core-level binding energies and their shifts (XPS)", "surface": "AlN(10-10), with one F on each top Al and one H on each top N", "species": "Hf(NMe2)4 (tetrakis(dimethylamido)hafnium), adsorbed whole. Its Hf is bonded to 2 F of the surface; 1 of its N is bonded to 1 Al of the surface. It accepts 1 hydrogen bond.", "structure_from": "r²SCAN+rVV10 in our DFT code relaxed it, after a search with a learned potential. It's the lowest structure found in which the adsorbate stays whole, and its reactions, which may lead lower, weren't searched for. In that functional it lies at -1.06 eV from the clean slab and the free adsorbate.", "series": ["Core levels after adsorption of Hf(NMe2)4 on AlN(10-10), changing how the surface is ended"], "slab": "The slab was cut from the bulk crystal, with 4 bilayers and the same ending on its back. That and the lowest 2 bilayers are held. The best arrangements from annealing with the learned potential PET-MAD-S were at most 0.01 eV lower in DFT. Here its cell has 48 Al, 52 N, 12 F, 36 H, Hf and 8 C in all, on 0.93 nm², which makes 1.08 of the added species per nm².", "definition": "A binding energy is the energy that takes one electron out of that atom's core shell, with the other electrons relaxed and the nuclei held, as in the main line of an X-ray photoelectron spectrum (XPS). It counts from the clean face's vacuum level, with the substrate's own lines held where they are on the clean face, as spectra are aligned in practice. A measured spectrum counts from the sample's Fermi level, and so lies several eV lower, so it's the distances between the lines here, the substrate's included, that compare with one. A shift is this line less the other, so that a positive one is a higher binding energy. Its initial-state part is the change in the depth of the shell's Kohn–Sham level without a hole, and its final-state part is the rest, which is negative where the hole is better screened. Satellites, multiplets and vibrations are left out.", "method": "Plane-wave PAW DFT in VASP 6.6.1, in r²SCAN, HSE06 and PBEsol, all on that one structure, with a cutoff of 450 eV, real-space projectors, Gaussian smearing of 0.05 eV, the Γ point, and the Coulomb kernel cut off across the vacuum. The PAW files are Al_GW, N_GW, F, H, Hf_sv_GW and C. Each energy is the difference of two self-consistent total energies, with and without the hole (ΔSCF). The hole is spherical and has no spin, and the rest of the core is frozen. The runs have no spin. The electron leaves the slab. Our own classical correction turns the thin slab, with a hole in every cell, into a thick solid with one hole. It treats the hole as a charge in a layered dielectric (after Komsa and Pasquarello, Phys. Rev. Lett. 110, 095505, 2013), whose permittivity is the slab's own answer to a field in r²SCAN. With a hole the bands' fillings are held, with few or no empty bands, so VASP's warnings of too few bands and of their order are expected. The energy is minimised until a step gains under 3 meV, or for at most 16 steps (twice, if those still gain over 30), in PBEsol from the ground state's orbitals, and then in each other functional from the last one's. That aims at the state which grows out of the ground state, though where the hole pulls an empty level down, electrons can drift into it. Charges are Bader's, from critic2, and count the hole's own. They're only a rough guide to a shift, since a hole makes its atom's basin swell, and the border between two atoms of one element moves easily. So a species' gain of Bader electrons overstates what the hole draws from the slab, most of all where its atom is bonded to the surface. A bond here is a distance within about 0.4 Å of the sum of two covalent radii.", "scale": "The calculation gives only differences, so each functional is made to match one measured line of each element, which no shift depends on: Hf 4f7/2 at 14.2 eV from the Fermi level in hafnium (as given by the X-Ray Data Booklet), with HSE06 made to match r²SCAN on HfCl4 gas instead; N 1s at 405.52 eV in NH3 gas (as given by Jana and Herbert, 2023); C 1s at 290.84 eV in CH4 gas (as given by Wang and Chong, 2025); Al 2p3/2 at 72.7 eV from the Fermi level in aluminium (as given by Preobrajenski et al., 2021), with HSE06 made to match r²SCAN on AlCl3 gas instead; F 1s at 694.31 eV in HF gas (as given by Beach, 1985). ", "known_errors": "Our lab check was on OH, water and small molecules on oxides, half of them on TiO₂. r²SCAN missed 14 measured shifts between two lines of one element in one sample by 0.30 eV on average, or 11% of their mean size (HSE06 by 0.31 eV and PBEsol by 0.29 eV), and by 1.1 at most, and had the right sign in 14 of the 14 of 0.2 eV or more. It missed 4 distances between lines of unlike elements by 0.34 eV on average, or 0.16% (HSE06 by 0.26 eV and PBEsol by 0.53 eV), and by 0.5 at most. That met our own marks. It had no case like this one, with such a species on this sort of substrate, so these values' errors may be larger. A transition metal's own line in a compound is less sure: r²SCAN missed 6 measured shifts of Ti, Cr, Fe and Co between gases by 0.45 eV on average, or 18% (HSE06 by 0.30 eV). The scale of Hf and Al is set in a metallic crystal, and carries over to other materials less well. On such scales r²SCAN's binding energies of gases were off from measurements by -0.1 to +0.1 eV for Sn, -1.2 to -0.3 eV for Ti, -1.1 to -0.3 eV for Cr, +0.3 to +0.4 eV for Fe and +0.2 to +0.9 eV for Co (at most 0.3%), and no other element was tested. A distance between such a line and another element's has that error too, and shifts between like compounds should be surer. On the molecules by which we chose the PAW files, r²SCAN's shifts differed on average from those of all-electron PySCF, whose whole core relaxes, by 0.04 eV for Hf (2%; 3 molecules; 0.25 eV in the final-state part alone), 0.04 eV for N (1%; 8 molecules; 0.02 eV in the final-state part alone), 0.05 eV for C (1%; 10 molecules; 0.03 eV in the final-state part alone), 0.15 eV for Al (6%; 6 molecules; 0.09 eV in the final-state part alone) and 0.03 eV for F (3%; 8 molecules; 0.01 eV in the final-state part alone). In tests on a few insulators and semiconductors, a line moved by 0.03 eV on average and 0.16 at most with the holes twice as far apart, at the same coverage (21 holes, in PBEsol); by 0.03 eV on average and 0.10 at most with a thicker slab (9 holes, in PBEsol); by 0.01 eV on average and 0.08 at most with a finer k-mesh (15 holes, in PBEsol); by 0.03 eV on average and 0.13 at most with a cutoff of 600 eV and exact projectors (9 holes, in r²SCAN). Between our thin slabs of one compound, the distance of the substrate's own lines from each other varies by up to about 0.4 eV (0.7 in SrTiO₃). No shift of a surface species from a free molecule was checked against measurements, and such a one also has the error of the face's vacuum level. The lines are for this coverage, and include the field of the species in the other cells. In three PBEsol tests outside metals, a quarter of the coverage moved a line by 0.14 to 0.37 eV, or 14 to 27% of the species' change to the vacuum level. A line also depends on its structure: bonds 0.02 Å shorter moved one molecule's Hf 4f by 0.22 eV.", "substrate": {"about": "Its own lines are of a hole on one atom near the clean slab's middle, which is only 6 Å under its outermost atoms, moved by their initial-state shifts to the mean of that element's atoms there.", "binding_energy_eV": {"Al 2p3/2": {"r²SCAN": 80.05, "HSE06": 80.03, "PBEsol": 79.81}, "N 1s": {"r²SCAN": 403.44, "HSE06": 403.57, "PBEsol": 403.5}}, "electronic_permittivity_in_the_slab's_middle_in_r²SCAN": 4.1, "change_of_the_vacuum_level_from_the_clean_face's_in_r²SCAN_eV": -1.31}, "lines": [{"line": "Hf 4f7/2", "atom": "Hf1", "which_is": "Hf in Hf(NMe2)4, bonded to 4 N, and to 2 F of the surface", "atoms_like_it_with_itself": 1, "bond_lengths_ang": {"N": [2.03, 2.03, 2.11, 2.27], "surface F": [2.29, 2.43]}, "height_over_the_clean_face's_outermost_heavy_atom_ang": 1.8, "binding_energy_eV": {"r²SCAN": 21.58, "HSE06": 21.61, "PBEsol": 21.22}, "shifts": [{"from": "free Hf(NMe2)4's Hf bonded to 4 N", "eV": {"r²SCAN": 1.39, "HSE06": 1.42, "PBEsol": 1.31}, "initial-state_part_in_r²SCAN_eV": 2.22, "final-state_part_in_r²SCAN_eV": -0.83}], "in_r²SCAN": {"bader_charge_without_and_with_the_hole_e": [2.43, 2.43], "species'_gain_of_bader_electrons_with_the_hole": 0.14, "correction_for_the_hole's_images_already_included_eV": 4.21}}, {"line": "N 1s", "atom": "N2", "which_is": "N in Hf(NMe2)4, bonded to 2 C and Hf, and to Al of the surface", "atoms_like_it_with_itself": 1, "bond_lengths_ang": {"C": [1.47, 1.48], "Hf": [2.27], "surface Al": [2.16]}, "height_over_the_clean_face's_outermost_heavy_atom_ang": 0.7, "binding_energy_eV": {"r²SCAN": 404.05, "HSE06": 404.16, "PBEsol": 404.15}, "shifts": [{"from": "the substrate's own line", "eV": {"r²SCAN": 0.61, "HSE06": 0.59, "PBEsol": 0.65}, "initial-state_part_in_r²SCAN_eV": 0.17, "final-state_part_in_r²SCAN_eV": 0.44}, {"from": "free Hf(NMe2)4's N bonded to 2 C and Hf", "eV": {"r²SCAN": 1.1, "HSE06": 1.16, "PBEsol": 1.02}, "initial-state_part_in_r²SCAN_eV": 2.07, "final-state_part_in_r²SCAN_eV": -0.97}], "in_r²SCAN": {"bader_charge_without_and_with_the_hole_e": [-1.36, -1.25], "species'_gain_of_bader_electrons_with_the_hole": 0.14, "correction_for_the_hole's_images_already_included_eV": 4.04}}, {"line": "C 1s", "atom": "C3", "which_is": "C in Hf(NMe2)4, bonded to 3 H and N", "atoms_like_it_with_itself": 8, "bond_lengths_ang": {"H": [1.09, 1.1, 1.1], "N": [1.46]}, "height_over_the_clean_face's_outermost_heavy_atom_ang": 4.1, "binding_energy_eV": {"r²SCAN": 291.37, "HSE06": 291.4, "PBEsol": 291.32}, "shifts": [{"from": "free Hf(NMe2)4's C bonded to 3 H and N (the mean of 8 such atoms, at 290.92 eV in r²SCAN, which lie from 290.85 to 290.98)", "eV": {"r²SCAN": 0.45, "HSE06": 0.46, "PBEsol": 0.43}, "initial-state_part_in_r²SCAN_eV": 1.27, "final-state_part_in_r²SCAN_eV": -0.82}], "in_r²SCAN": {"bader_charge_without_and_with_the_hole_e": [0.42, -0.77], "species'_gain_of_bader_electrons_with_the_hole": 0.1, "range_of_the_like_atoms'_initial-state_shifts_from_this_one_eV": [-0.42, 0.44], "correction_for_the_hole's_images_already_included_eV": 4.45}}, {"line": "N 1s", "atom": "N4", "which_is": "N in Hf(NMe2)4, bonded to 2 C and Hf", "atoms_like_it_with_itself": 3, "bond_lengths_ang": {"C": [1.45, 1.45], "Hf": [2.03]}, "height_over_the_clean_face's_outermost_heavy_atom_ang": 3.3, "binding_energy_eV": {"r²SCAN": 403.59, "HSE06": 403.64, "PBEsol": 403.74}, "shifts": [{"from": "the substrate's own line", "eV": {"r²SCAN": 0.14, "HSE06": 0.07, "PBEsol": 0.23}, "initial-state_part_in_r²SCAN_eV": -0.46, "final-state_part_in_r²SCAN_eV": 0.6}, {"from": "free Hf(NMe2)4's N bonded to 2 C and Hf", "eV": {"r²SCAN": 0.63, "HSE06": 0.64, "PBEsol": 0.61}, "initial-state_part_in_r²SCAN_eV": 1.44, "final-state_part_in_r²SCAN_eV": -0.81}], "in_r²SCAN": {"bader_charge_without_and_with_the_hole_e": [-1.29, -1.19], "species'_gain_of_bader_electrons_with_the_hole": 0.12, "range_of_the_like_atoms'_initial-state_shifts_from_this_one_eV": [-0.1, 0.03], "correction_for_the_hole's_images_already_included_eV": 4.32}}, {"line": "Al 2p3/2", "atom": "Al5", "which_is": "surface Al bonded to F and 3 N, and to N of the species", "atoms_like_it_with_itself": 1, "bond_lengths_ang": {"F": [1.82], "N": [1.93, 1.96, 2.05], "species N": [2.16]}, "height_over_the_clean_face's_outermost_heavy_atom_ang": -1.2, "binding_energy_eV": {"r²SCAN": 80.81, "HSE06": 80.84, "PBEsol": 80.48}, "shifts": [{"from": "the substrate's own line", "eV": {"r²SCAN": 0.76, "HSE06": 0.8, "PBEsol": 0.67}, "initial-state_part_in_r²SCAN_eV": 0.68, "final-state_part_in_r²SCAN_eV": 0.08}], "in_r²SCAN": {"bader_charge_without_and_with_the_hole_e": [2.44, 2.66], "correction_for_the_hole's_images_already_included_eV": 3.85}}, {"line": "F 1s", "atom": "F6", "which_is": "surface F bonded to Al, and to Hf of the species", "atoms_like_it_with_itself": 2, "bond_lengths_ang": {"Al": [1.82], "species Hf": [2.29]}, "hydrogen_bonds": ["accepted from N, 1.74 Å from the H"], "height_over_the_clean_face's_outermost_heavy_atom_ang": 0.0, "binding_energy_eV": {"r²SCAN": 691.91, "HSE06": 691.84, "PBEsol": 691.76}, "in_r²SCAN": {"bader_charge_without_and_with_the_hole_e": [-0.87, -0.08], "range_of_the_like_atoms'_initial-state_shifts_from_this_one_eV": [0.0, 0.12], "correction_for_the_hole's_images_already_included_eV": 3.97}}], "agreement_of_the_functionals": {"shifts_whose_sign_they_agree_on": 6, "shifts_whose_sign_they_disagree_on": 0, "other_shifts_within_0.1_eV_of_zero_in_one_or_more": 1, "their_mean_span": "0.10 eV, or 13% of the shifts' mean size"}, "clean_face's_top_atoms'_binding_energies_in_r²SCAN_eV": ["F bonded to Al, 0.0 Å deep: 691.27", "Al bonded to F and 3 N, 1.6 Å deep: 80.33", "N bonded to H and 3 Al, 1.6 Å deep: 404.62", "Al bonded to 4 N, 2.5 Å deep: 80.26", "N bonded to 4 Al, 2.5 Å deep: 403.55"], "structure": {"about": "In Å, with z along the outward normal. The atoms with lines are numbered, and the rest of the species and the slab's nearest atoms follow.", "cell_ang": [[10.556, 0.0, 0.0], [-4.685, 8.773, 0.0], [0.0, 0.0, 28.0]], "atoms": ["Hf1 0.00 0.00 0.00", "N2 -0.31 2.01 -1.01", "C3 1.78 -0.48 2.39", "N4 -1.28 0.42 1.52", "Al5 0.53 1.62 -2.97", "F6 1.33 0.48 -1.80", "N 1.74 0.07 1.04", "C 3.09 0.38 0.61", "H 2.42 -1.38 2.43", "H 2.20 0.25 3.10", "H 0.79 -0.76 2.73", "H 3.57 1.09 1.30", "H 3.10 0.83 -0.38", "H 3.73 -0.52 0.59", "C -1.57 -2.78 -0.22", "N -0.29 -2.07 -0.28", "C 0.70 -2.88 0.44", "H -1.90 -2.93 0.82", "H -2.36 -2.24 -0.74", "H -1.48 -3.79 -0.66", "H 1.71 -2.48 0.30", "H 0.70 -3.91 0.07", "H 0.49 -2.91 1.52", "C -1.01 1.30 2.64", "C -2.68 0.05 1.49", "H 0.04 1.61 2.65", "H -1.23 0.81 3.60", "H -1.63 2.21 2.60", "H -2.91 -0.58 0.63", "H -2.97 -0.50 2.40", "H -3.33 0.95 1.44", "C 0.70 2.94 -0.45", "C -1.62 2.57 -0.66", "H 0.61 3.01 0.65", "H 1.72 2.62 -0.67", "H 0.56 3.97 -0.82", "H -1.62 2.89 0.39", "H -1.89 3.46 -1.23", "H -2.41 1.83 -0.75", "H 2.01 -0.97 -2.49", "H -3.17 2.15 -2.46", "H -0.48 3.71 -2.51", "N -0.25 3.32 -3.43", "N -0.44 0.37 -4.13", "N 2.22 1.82 -4.12", "H -0.61 -2.33 -2.34", "F 0.51 -4.90 -1.82", "F -1.38 5.55 -1.77", "F 3.70 2.59 -1.73", "F -1.75 -0.22 -1.68", "F 1.35 7.00 -1.73", "N 2.15 -1.22 -3.46", "H 2.33 5.03 -2.39", "H 4.67 0.65 -2.40", "N -2.99 1.78 -3.40", "Al 3.13 0.18 -4.20", "Al -2.09 0.14 -3.32", "Al -1.91 3.07 -4.25", "N -0.61 -2.60 -3.35", "Al 0.44 -1.30 -4.21", "Al 3.38 3.05 -3.31", "Al 0.86 4.55 -4.24", "Al 0.25 -4.27 -3.35"]}, "run_times": ["the ground state of a slab in VASP, in PBEsol and then r²SCAN and then HSE06, with its answer to a field (157 atoms): 1,720 s on 16 vCPUs (Intel Xeon).", "a core hole of a slab in VASP, in PBEsol and then r²SCAN and then HSE06, 6 runs (157 atoms): 678 to 866 s each on 16 vCPUs (AMD EPYC, Intel Xeon)."]}